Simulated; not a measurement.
{"formula": "RuO2", "space_group": "P4_2/mnm", "property": "relaxed structure and ground state", "method": {"name": "revPBE+D3", "program": "dft", "in_general": "The crystal is relaxed with density functional theory in a plane-wave PAW code, using revPBE+D3, with spin. That is revPBE, a GGA functional, with the D3(BJ) correction for dispersion forces. DFT starts from a learned potential's guess (PET-MAD or PET-OMat) where that lies near the starting structure, and from the starting structure too where the guess goes far. A few collinear magnetic orders are tried wherever a moment survives, and the relaxation keeps the starting symmetry unless such an order lowers it. All this is at 0 K, for perfectly ordered crystals, without zero-point energy, spin–orbit coupling or a Hubbard U."}, "structure": {"cell": {"a": 4.499, "c": 3.114}, "sites": [["Ru", "2a", 0, 0, 0], ["O", "4f", 0.3055, 0.3055, 0]], "relaxed_in": "revPBE+D3", "starting_structure": "a measured one from the Crystallography Open Database", "before_relaxation": {"space_group": "P4_2/mnm", "cell": {"a": 4.492, "c": 3.107}, "sites": [["Ru", "2a", 0, 0, 0], ["O", "4f", 0.3058, 0.3058, 0]]}}, "values": {"volume_Å3_per_atom": 10.51, "density_g_per_cm3": 7.01, "formation_energy_eV_per_atom": -0.886, "band_gap_eV": 0.0, "magnetic_order": "none"}, "measured": ["Measured at an unlisted temperature: a = 4.492 Å and c = 3.107 Å (Baur and Khan, Acta Crystallographica B, 1971; COD 9007541). The relaxed volume is 0.5% larger. In the measured cell, the relaxed fractional coordinates put every atom within 0.01 Å of its measured place."], "notes_on_the_results": {"notes": ["Relaxed RuO₂: space group P4_2/mnm, 6 atoms in the primitive cell, 10.51 Å³ per atom, 7.01 g/cm³", "Neighbours: Ru has 6 O (2 at 1.94 and 4 at 1.99 Å) [RuO₆ octahedron, angles 77 to 103°]. O has 3 Ru (1 at 1.94 and 2 at 1.99 Å). The shortest Ru–Ru distance is 3.11 Å.", "Formation energy: −0.886 eV per atom, from hcp Ru (space group P6_3/mmc) and O₂ molecules.", "Magnetism: no moments. No lower state came from starting with parallel or opposed spins.", "Band gap (revPBE+D3): none, so it is a metal. The density of states at the Fermi level, averaged over about 0.1 eV, is 0.57 per eV per atom."]}, "run_times": {"this_calculation": ["revPBE+D3 single point, 13 runs: from 2 s (6 atoms, 300 k-points, light settings) to 33 s (12 atoms, 150 k-points, spin-polarised, light settings) on 4 vCPUs, summing to 2.0 min.", "revPBE+D3 relaxation, 2 runs (6 atoms): 17 s (588 k-points, 6 steps) and 20 s (1,408 k-points, 4 steps) on 4 vCPUs (Intel Xeon).", "revPBE+D3 single point with band energies (6 atoms, 648 k-points, bands at 328 k-points): 10 s on 4 vCPUs (Intel Xeon).", "s-dftd3, D3 dispersion energies at several volumes (6 atoms): 1 s on 4 vCPUs (AMD EPYC).", "Together these used 11 vCPU-minutes."]}}